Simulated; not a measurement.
{"formula": "Cs2CuCdBr6", "space_group": "I4/mmm", "property": "electric field gradients and quadrupole couplings", "method": {"name": "r²SCAN+U+rVV10 (U = 3 eV on Cu)", "program": "dft", "known_error": "In our tests on 74 crystals, none a known magnet or with a U, 83 quadrupole couplings lay typically 10% from the measured ones, but small ones can be far off, and in four salts with nearly degenerate d orbitals Fe's Mössbauer splittings were mostly 1.6 to 3 times too large."}, "notes": ["The gradients are for atoms at rest. Vzz is the tensor's principal value of largest size. A coupling is the size of eQVzz/h, for the isotope's tabulated quadrupole moment Q (Stone, IAEA, INDC(NDS)-0833, 2021). A site's number counts its element's sites in the structure's order.", "The gradients are those of the magnetic state, whose order, uneven filling of the orbitals or slight distortion can give a site a gradient or an asymmetry that the structure's symmetry forbids. Where it makes a site's atoms differ, the largest is given. An NQR line leaves out the hyperfine field of that order, which would split it.", "The remaining notes are on the crystal's structure and ground state.", "In our tests on five chlorides and bromides, the gap in r²SCAN with a U was up to 1.5 eV too narrow.", "r²SCAN+U+rVV10 can choose the wrong magnetic order, or give one to a crystal that really has none."], "caution": "The crystal's structure or ground state is in some doubt; see the notes after the results.", "structure": {"cell": {"a": 7.518, "c": 11.133}, "sites": [["Cs", "4d", 0, 0.5, 0.25], ["Cu", "2a", 0, 0, 0], ["Cd", "2b", 0, 0, 0.5], ["Br", "4e", 0, 0, 0.268], ["Br", "8h", 0.2305, 0.2305, 0]], "relaxed_in": "r²SCAN+U+rVV10 (U = 3 eV on Cu)", "starting_structure": "a calculated one from the Alexandria database"}, "values": {"sites": {"Cs": {"Vzz_1e21_V_per_m2": 0.56, "asymmetry": 0.0, "isotope": "133Cs", "quadrupole_coupling_size_MHz": 0.047, "highest_NQR_line_MHz": 0.01}, "Cu": {"Vzz_1e21_V_per_m2": -10.2, "asymmetry": 0.0, "Vzz_axis": "along c", "isotope": "63Cu", "quadrupole_coupling_size_MHz": 54.3, "highest_NQR_line_MHz": 27.2}, "Cd": {"Vzz_1e21_V_per_m2": -14.5, "asymmetry": 0.0}, "Br1": {"Vzz_1e21_V_per_m2": 29.1, "asymmetry": 0.0, "isotope": "79Br", "quadrupole_coupling_size_MHz": 217, "highest_NQR_line_MHz": 108}, "Br2": {"Vzz_1e21_V_per_m2": 36.9, "asymmetry": 0.08, "isotope": "79Br", "quadrupole_coupling_size_MHz": 275, "highest_NQR_line_MHz": 138}}}, "ground_state": {"method": "r²SCAN+U+rVV10", "program": "dft", "energy_above_hull_meV_per_atom": 23, "magnetic_order": "antiferromagnetic"}, "notes_on_the_results": {"notes": ["By Löwdin's projections, Cu's d orbitals hold 9.55 electrons, and dxy + dx²−y² − (dxz + dyz)/2 − dz² is −0.40, with z along the axis of Vzz. These counts move charge from anions to cations, so they compare only between sites with like neighbours, and to about 0.03 electron. A positive imbalance makes Vzz more positive, but uneven p orbitals, which aren't counted, often outweigh it.", "The remaining notes are on the crystal's structure and ground state.", "The electrons with a U may settle in several states, and this is the lowest that a search found in this cell."]}, "run_times": {"this_property": ["r²SCAN+U+rVV10 single point with electric field gradients (20 atoms, 64 k-points, spin-polarised): 68 s on 16 vCPUs (Intel Xeon).", "r²SCAN+U+rVV10 single point (20 atoms, 64 k-points, spin-polarised): 40 s on 16 vCPUs (Intel Xeon).", "Together these used 29 vCPU-minutes."]}}